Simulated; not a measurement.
{"step": "SiCl2OC(CH3)(CHC(CH3)(O))* → acac* + SiCl2*", "abbreviations": {"acac": "acetylacetonate, C5H7O2"}, "face": "IrSi(011)", "about": "Part of a network of reactions for the thermal atomic layer deposition of IrSi on itself. The slab was cut from the crystal at rev-vdW-DF2's lattice (a = 5.556, b = 3.295, c = 6.265 Å), and is 7.4 Å thick, with its lowest 50% of atoms held and Si outermost. In rev-vdW-DF2 it had the lowest surface energy, by only 1 to 3%, of 38 endings of 9 low-index faces that aren't polar, each in its smallest cell, at chemical potentials midway between those of the film's equilibria with its two neighbouring solids. In rev-vdW-DF2's tests of this slab with Cl, CO and an adatom, a finer k-mesh than the energies' moved an energy of adsorption by up to 0.03 eV (1.6%), and more held layers by 0.07 eV (4.1%), where the percentages are of those energies' mean size.", "method": "Plane-wave PAW DFT in our DFT code. rev-vdW-DF2 made the structures and vibrations, from starts that learned potentials proposed, and r²SCAN+rVV10, optB88-vdW and RPBE are single points on those structures. optB88-vdW is close kin to rev-vdW-DF2, so their agreement shows little, and RPBE has no dispersion, so it binds large fragments too weakly. A star marks what is adsorbed. Each fragment is alone in its cell on a clean face, where a film that grows is crowded and rough. Energies are electronic, with no zero-point energy unless they say so. The slab is Ir48Si48, with its lowest 48 atoms held, in a cell of 1.57 nm² by 25 Å, with a dipole correction. Its k-mesh is 2×2 shifted for structures and 2×2 shifted for energies, which are extrapolated from a Gaussian smearing of 0.2 eV. Each energy had a search for lower electronic states. rev-vdW-DF2's also tested for a magnet, and the other methods have spin only where it found one. Wavenumbers are with the slab held still, so by the reduced mass the stretch of a bond to one of its atoms is too low, by up to about half where that atom is much the lighter. Reactants and products are each at their lowest found, and apart, from runs that aren't among those timed here. Atoms count as bonded within 1.22 times the sum of their covalent radii plus 0.1 Å, and hollows of different stacking aren't told apart.", "search": "The learned potential PET-MAD began 18 scans and 40 guesses with the bonds half made, and refined the lowest, which it also tried at 24 other places. Another learned potential climbed from 32 copies of the lowest tops. DFT tried 3 of the lowest paths, and a lower one may exist. Moves between sites and conformers are taken to be faster than the step. One calculator jumped between all these structures, which is the likely cause of any warning on its trajectory's energy.", "known_errors": ["Against 15 barriers of small molecules on Ru, Rh, Ir and NiAl, derived from measurements (three are those of functionals that match molecular beams, one of them RPBE), the mean absolute error was 0.41 eV (46% of the mean size) in rev-vdW-DF2, 0.50 (55%) in r²SCAN+rVV10, 0.35 (39%) in optB88-vdW and 0.16 (18%) in RPBE. On average rev-vdW-DF2 put the 7 from the gas 0.56 eV (77%) too low, the 5 splittings on the surface 0.29 eV (31%) too low and the 3 recombinations 0.28 eV (22%) too high. In rev-vdW-DF2, 29 differences between them of over 0.2 eV (0.87 on average) were 58% off, and 86% had the right sign. So rev-vdW-DF2 missed our pass mark (0.2 eV and 25%, with differences under 50% off and 85% right in sign). RPBE met it. Trends between faces are barely tested. No measured case had a halogen, a precursor or a large ligand, or was on Mo or a silicide.", "A random 162 steps were searched again on PET-MAD alone, about three times as hard and from another seed. In rev-vdW-DF2 its top was over 0.1 eV lower (about 14% of a typical barrier) in 24, and that much higher in 11. Only 10 of the lower ones were converged saddles that lead to the products, and those were at most 0.5 eV lower.", "As a test of the program alone, VASP made r²SCAN+rVV10 single points on the same structures for 1099 steps of smaller fragments without spin. Its barriers differed from our DFT code's by a mean 0.004 eV (0.6% of their mean size), and by at most 0.03."], "outcome": "The top is a saddle that was converged on DFT's forces, with a negative curvature along its mode. DFT relaxations from its two sides gave the structures before and after it. Those could stop at 0.05 eV/Å, so either may be a shelf and no true minimum.", "top_above_the_reactants_eV": {"rev-vdW-DF2": 0.78, "r²SCAN+rVV10": 0.81, "optB88-vdW": 0.89, "RPBE": 0.89, "range": "0.11 eV, 13% of their mean size (0.11 eV without RPBE)"}, "reaction_energy_eV": {"rev-vdW-DF2": -0.2, "r²SCAN+rVV10": -0.3, "optB88-vdW": -0.01, "RPBE": -0.03, "range": "0.29 eV, 215% of their mean size (0.29 eV without RPBE)", "signs": "too near zero to tell"}, "rates": {"about": "By transition-state theory, at kT/h over the highest in free energy of the top and the two sides, with no tunnelling, diffusion or count of equivalent paths. Where two fragments meet, a constant is per site, and is to be multiplied by both coverages. The adsorbate's atoms vibrate harmonically on a rigid slab, with imaginary modes and those under 50 cm⁻¹ raised to that, which understates the entropy of what is loosely bound.", "°C": [200, 300, 400], "forward": {"rev-vdW-DF2_zero_point_change_to_the_top_eV": -0.04, "rev-vdW-DF2_prefactor_over_the_top_at_300_°C_per_s": "6.4e+12", "log10_rate_constant_per_s": {"rev-vdW-DF2": [4.9, 6.3, 7.3], "r²SCAN+rVV10": [4.6, 6.1, 7.1], "optB88-vdW": [3.7, 5.4, 6.5], "RPBE": [3.7, 5.3, 6.5], "range": [1.2, 1.0, 0.8], "range_without_RPBE": [1.2, 0.9, 0.8]}}, "backward": {"rev-vdW-DF2_zero_point_change_to_the_top_eV": -0.02, "rev-vdW-DF2_prefactor_over_the_top_at_300_°C_per_s": "1.0e+13", "log10_rate_constant_per_s": {"rev-vdW-DF2": [2.6, 4.5, 5.8], "r²SCAN+rVV10": [1.3, 3.4, 4.8], "optB88-vdW": [3.6, 5.3, 6.4], "RPBE": [3.3, 5.0, 6.2], "range": [2.3, 1.9, 1.6], "range_without_RPBE": [2.3, 1.9, 1.6]}}}, "in_rev-vdW-DF2": {"apart": {"SiCl2OC(CH3)(CHC(CH3)(O))*": "O to 1 Si; C to 1 Si; Si to 1 Ir and 1 Si; Cl to 1 Si", "acac*": "C to 1 Ir (×3); O to 1 Si (×2)", "SiCl2*": "Si to 2 Ir"}, "along_the_path": {"before": {"eV_against_the_top_on_the_structures_mesh": -0.51, "parting_O14–Si15_Å": 1.74, "bonded": "C to 1 Ir; O to 1 Si; C to 1 Si; Si to 1 Ir"}, "top": {"eV_against_the_top_on_the_structures_mesh": 0.0, "parting_O14–Si15_Å": 2.47, "bonded": "C to 1 Ir; O to 1 Si; C to 1 Si; Si to 2 Ir"}, "after": {"eV_against_the_top_on_the_structures_mesh": -0.21, "parting_O14–Si15_Å": 3.86, "bonded": "C to 1 Ir; O to 1 Si; C to 1 Si; Si to 2 Ir"}}, "at_the_top": {"bonds_to_the_slab_Å": {"C5–Ir(s)": [2.29], "O6–Si(s)": [1.7], "C7–Si(s)": [1.93], "Si15–Ir(s)": [2.32, 2.53]}, "own_bonds_Å": {"C1–C5": 1.51, "C5–O6": 1.45, "C5–C7": 1.55, "C7–C9": 1.47, "C9–C10": 1.5, "C9–O14": 1.25, "Si15–Cl16": 2.1, "Si15–Cl17": 2.08}, "bader_charge_e": -0.92, "bader_charges_e": {"C1": 0.04, "C5": 0.36, "O6": -1.26, "C7": -0.6, "C9": 0.86, "C10": -0.0, "O14": -1.13, "Si15": 2.0, "Cl16": -0.72, "Cl17": -0.71}, "work_function_eV": {"clean": 4.95, "with_it": 4.91}, "d_band_centre_of_the_bonded_atoms_when_clean_eV": -2.1, "largest_move_of_a_slab_atom_Å": 0.2, "wavenumbers_cm-1": "119i 47 67 84 99 128 132 139 159 161 175 189 217 229 254 328 335 344 408 495 509 523 539 560 603 685 748 809 866 942 986 1003 1014 1066 1161 1255 1287 1337 1345 1389 1415 1417 1429 1518 2907 2928 2980 2987 3003 3021 3057", "structure_Å": "C1 0.00 0.00 2.28; H2 0.18 1.04 1.97; H3 -1.06 -0.24 2.12; H4 0.23 -0.08 3.36; C5 0.91 -0.93 1.52; O6 2.28 -0.51 1.72; C7 0.84 -2.44 1.84; H8 1.87 -2.80 1.95; C9 -0.02 -3.30 2.65; C10 -1.34 -2.85 3.22; H11 -1.98 -2.47 2.40; H12 -1.20 -2.03 3.94; H13 -1.84 -3.70 3.71; O14 0.30 -4.51 2.75; Si15 1.87 -5.85 1.39; Cl16 3.37 -4.88 2.50; Cl17 1.16 -7.36 2.63; Ir(s) 0.65 -0.74 -0.75; Si(s) 2.90 -0.41 0.15; Si(s) 0.41 -2.99 0.04; Ir(s) 1.01 -5.23 -0.67; Ir(s) 3.04 -7.12 -0.47"}}, "run_times": ["a search for a fragment's poses with the learned potential PET-MAD (113 atoms): 1,354 s on 16 vCPUs (Intel Xeon).", "a search for a step's saddles with the learned potential PET-MAD (113 atoms): 2,219 s on 16 vCPUs (AMD EPYC).", "rev-vdW-DF2 search for a saddle and its ends in our DFT code, with the learned potential PET-MAD choosing the steps (113 atoms): 1,020 s on 16 vCPUs (AMD EPYC).", "rev-vdW-DF2 relaxation of a slab in our DFT code (96 atoms): 55 s on 16 vCPUs (AMD EPYC).", "rev-vdW-DF2 single point on a slab in our DFT code, with a search for lower electronic states, 3 runs (96 to 113 atoms): 29 to 301 s each on 16 vCPUs (AMD EPYC).", "r²SCAN+rVV10 single point on a slab in our DFT code, with a search for lower electronic states, 2 runs (96 to 113 atoms): 116 to 268 s each on 16 vCPUs (AMD EPYC, Intel Xeon).", "optB88-vdW single point on a slab in our DFT code, with a search for lower electronic states, 2 runs (96 to 113 atoms): 31 to 45 s each on 16 vCPUs (AMD EPYC).", "RPBE single point on a slab in our DFT code, with a search for lower electronic states, 2 runs (96 to 113 atoms): 21 to 67 s each on 16 vCPUs (AMD EPYC).", "searches for saddles and their ends with a learned potential, and not DFT (113 atoms): 24 s on one shared H100.", "rev-vdW-DF2 force constants of an adsorbate by finite differences in our DFT code, 3 runs (113 atoms): 1,046 to 2,251 s each on 16 vCPUs (AMD EPYC, Intel Xeon)."]}